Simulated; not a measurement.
{"formula": "NaRa2ReO6", "space_group": "Fm-3m", "property": "relaxed structure and formation energy", "method": {"name": "r²SCAN", "program": "dft", "known_error": "On oxides and halides in our tests, it missed measured formation enthalpies by 0.07 eV per atom and volumes by 1% on average."}, "notes": ["A learned potential took the relaxation's first steps, and DFT finished it. No distortion of lower symmetry was looked for, except any that an order of spins or orbitals brings, so the crystal may be unstable against one.", "The values with spin–orbit coupling rest on a further run, with no atom moved. All the others leave it out.", "The hull is built from a list of measured and predicted phases of these elements, in the same method. Most of those were relaxed by a learned potential and then loosely by DFT, which in a few left the potential's cell as it was.", "In our tests the cohesive energies of 22 transition metals missed by 0.4 eV per atom on average, and a compound carries its elements' errors in proportion.", "The formation energy is relative to bcc Na, bcc Ra, hcp Re and O₂ molecules.", "Our list of phases has no other structure of this formula, so none was compared.", "Nearly all the compounds of Ra from which the hull is built are copies of like elements' compounds, so a missing competing phase is likelier than usual.", "Radium has no stable isotope, so this crystal is radioactive.", "The gap in r²SCAN is typically 20 to 30% too narrow, by our tests."], "values": {"formation_energy_eV_per_atom": -2.496, "energy_above_hull_meV_per_atom": 0, "cohesive_energy_eV_per_atom": 5.36, "band_gap_eV": 2.41, "gap_is_direct": false, "least_direct_gap_eV": 2.43, "density_g_per_cm3": 8.39, "volume_Å3_per_atom": 14.99, "magnetic_order": "none", "formation_energy_with_spin_orbit_eV_per_atom": -2.488, "band_gap_with_spin_orbit_eV": 2.38, "least_direct_gap_with_spin_orbit_eV": 2.41, "dimensions_of_bonding": 3, "is_polar": false, "nearest_neighbours_Å": {"Re–O": 1.88, "Na–O": 2.33, "Ra–O": 2.99}, "neighbours": {"Na": "6 O at 2.33 Å [NaO₆ octahedron]", "Ra": "12 O at 2.99 Å [RaO₁₂ cuboctahedron]", "Re": "6 O at 1.88 Å [ReO₆ octahedron]", "O": "1 Re at 1.88 Å, 1 Na at 2.33 Å and 4 Ra at 2.99 Å"}, "shortest_distances_of_other_pairs_Å": {"Na–Ra": 3.65, "Ra–Re": 3.65}, "lowest_mixture_of_other_formulas": [{"formula": "Ra16Re6O37", "space_group": "C2/m", "share_of_atoms": 0.738, "formation_energy_eV_per_atom": -2.545, "structure_is_by_analogy": true}, {"formula": "Na5ReO6", "space_group": "C2/m", "share_of_atoms": 0.15, "formation_energy_eV_per_atom": -1.912, "structure_is_from": "the Materials Project"}, {"formula": "Na3ReO5", "space_group": "P3_121", "share_of_atoms": 0.113, "formation_energy_eV_per_atom": -1.944, "structure_is_from": "the Materials Project"}], "energy_above_that_mixture_meV_per_atom": -114}, "structure": {"cell": {"a": 8.432}, "sites": [["Na", "4a", 0, 0, 0], ["Ra", "8c", 0.25, 0.25, 0.25], ["Re", "4b", 0.5, 0.5, 0.5], ["O", "24e", 0.2769, 0, 0]], "relaxed_in": "r²SCAN", "before_relaxation": {"source": "a guess, made by putting other elements into another crystal's structure, with its cell estimated from like compounds, by learned potentials and a fit to DFT's volumes", "space_group": "Fm-3m", "cell": {"a": 8.439}, "sites": [["Na", "4a", 0, 0, 0], ["Ra", "8c", 0.25, 0.25, 0.25], ["Re", "4b", 0.5, 0.5, 0.5], ["O", "24e", 0.2749, 0, 0]]}}, "notes_on_the_results": {"notes": ["Through its 6 O, Na shares faces with 8 Ra, and corners with 6 Re. Through its 12 O, Ra shares faces with 4 Na, 6 Ra and 4 Re, and corners with 12 Ra. Through its 6 O, Re shares faces with 8 Ra, and corners with 6 Na.", "The relaxed crystal is itself among the listed phases, one built by analogy with a form of NaBa₂ReO₆.", "No moments survive from a start with parallel spins.", "The band gap is indirect, from Γ to X. The least direct gap lies at X."]}, "run_times": {"relaxation_and_ground_state": ["The learned potential PET-MAD, first guess at the structure, which DFT may not use (10 atoms): 20 s on 4 vCPUs (Intel Xeon).", "r²SCAN single point, 3 runs (10 atoms): from 2 s (4×4×4 k-mesh) to 15 s (4×4×4 k-mesh, spin-polarised) on 4 vCPUs, summing to 22 s.", "r²SCAN relaxation (10 atoms, 4×4×4 k-mesh, 5 steps): 20 s on 4 vCPUs (Intel Xeon).", "r²SCAN single point with band energies, 3 runs (10 atoms, 4×4×4 k-mesh): from 7 s (bands at 11 k-points) to 11 s (bands at 33 k-points) on 4 vCPUs (Intel Xeon), summing to 26 s.", "r²SCAN+SOC single point with band energies (10 atoms, 4×4×4 k-mesh, bands at 9 k-points): 16 s on 4 vCPUs (AMD EPYC).", "Together these used 6.9 vCPU-minutes."]}}